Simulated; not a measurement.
{"formula": "OsTe2", "space_group": "Pa-3", "property": "the gap, split-off energies, and Rashba and valley splittings of an insulator", "method": {"name": "a study of the band edges with spin–orbit coupling, starting from the crystal as relaxed in HSE06", "program": "dft", "settings": {"functional": "r2SCAN"}, "run_in": "r²SCAN with spin–orbit coupling", "as_run": ["The DFT code calculated the crystal again in r²SCAN with spin–orbit coupling, self-consistently and with no atom moved."], "in_general": "The DFT code finds the band edges self-consistently with spin–orbit coupling, on the ground state's structure. A Rashba or other linear coefficient is half the slope at which the spins' branches part, from where time reversal joins them. In r²SCAN, split-off energies lie typically 5% under the measurements in Carrier and Wei (arXiv:cond-mat/0403409). One giant Rashba splitting matches Sakano's photoemission (arXiv:1205.3005). The gaps are too narrow. The DFT code gives the levels and spins. Our own scripts take their differences and slopes, and take the crystal field out of a split-off energy by Hopfield's model."}, "notes": ["The DFT code calculated the crystal again in r²SCAN with spin–orbit coupling, self-consistently and with no atom moved."], "values": {"band_gap_with_spin–orbit_coupling_in_r²SCAN_in_eV": 0, "split-off_energy_of_the_valence_edge_in_r²SCAN_in_eV": null, "spin_splitting_at_the_valence_edge_in_r²SCAN_in_meV": null, "linear_coefficient_of_the_valence_edge's_spin_splitting_in_r²SCAN_in_eV_Å": null, "share_of_Rashba's_pattern_in_the_valence_edge's_spins_in_r²SCAN_in_%": null, "share_of_the_valence_edge's_spins_on_one_axis_in_r²SCAN_in_%": null, "overall_share_of_the_valence_edge's_spins_on_one_axis_in_r²SCAN_in_%": null, "split-off_energy_of_the_conduction_edge_in_r²SCAN_in_eV": null, "spin_splitting_at_the_conduction_edge_in_r²SCAN_in_meV": null, "linear_coefficient_of_the_conduction_edge's_spin_splitting_in_r²SCAN_in_eV_Å": null, "share_of_Rashba's_pattern_in_the_conduction_edge's_spins_in_r²SCAN_in_%": null, "share_of_the_conduction_edge's_spins_on_one_axis_in_r²SCAN_in_%": null, "overall_share_of_the_conduction_edge's_spins_on_one_axis_in_r²SCAN_in_%": null, "valley_splitting_of_the_valence_edge_in_r²SCAN_in_meV": null}, "structure": {"cell": {"a": 6.398}, "sites": [["Os", "4a", 0, 0, 0], ["Te", "8c", 0.374, 0.374, 0.374]], "relaxed_in": "HSE06", "starting_structure": "a measured one from the Crystallography Open Database"}, "notes_on_the_results": {"notes": ["Band gap with the coupling: none, or under 0.05 eV, against 0.11 eV without it. So the crystal has no band edges to tell of in this functional."]}, "run_times": {"this_calculation": ["r²SCAN single point, 2 runs (12 atoms): 5 s (32 k-points) and 8 s (128 k-points) on 4 vCPUs (AMD EPYC).", "r²SCAN single point with band energies (12 atoms, 5×5×5 k-mesh, bands at 36 k-points): 17 s on 4 vCPUs (AMD EPYC).", "r²SCAN+SOC single point with band energies (12 atoms, 54 k-points, with a search for the band edges over many further k-points): 8 s on 16 vCPUs (AMD EPYC).", "Together these used 4.1 vCPU-minutes."]}}